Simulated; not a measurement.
{"formula": "Sr2Pd3PtAs4", "space_group": "P-4m2", "property": "electric field gradients and quadrupole couplings", "method": {"name": "r²SCAN", "program": "dft", "known_error": "In our tests on 74 crystals, 83 quadrupole couplings of various elements lay typically 10% from the measured ones, and within 25% four times in five, though small ones can be far off."}, "notes": ["The gradients are for atoms at rest. Vzz is the tensor's principal value of largest size. A coupling is the size of eQVzz/h, for the isotope's tabulated quadrupole moment Q (Stone, IAEA, INDC(NDS)-0833, 2021). A site's number counts its element's sites in the structure's order.", "Spin–orbit coupling is left out, which can move the gradients at and beside Pt. In our tests it moved some heavy elements' by next to nothing, and Bi's in Bi₂Se₃ by over half."], "caution": "Some of these results are doubtful; see the notes after them.", "values": {"sites": {"Sr": {"Vzz_1e21_V_per_m2": 0.54, "asymmetry": 0.68, "isotope": "87Sr", "quadrupole_coupling_size_MHz": 3.99, "highest_NQR_line_MHz": 0.64}, "Pd1": {"Vzz_1e21_V_per_m2": null}, "Pd2": {"Vzz_1e21_V_per_m2": null}, "Pt": {"Vzz_1e21_V_per_m2": null}, "As1": {"Vzz_1e21_V_per_m2": -12.5, "asymmetry": 0.0, "Vzz_axis": "along c", "isotope": "75As", "quadrupole_coupling_size_MHz": 94.2, "highest_NQR_line_MHz": 47.1}, "As2": {"Vzz_1e21_V_per_m2": -12.3, "asymmetry": 0.0, "Vzz_axis": "along c", "isotope": "75As", "quadrupole_coupling_size_MHz": 92.6, "highest_NQR_line_MHz": 46.3}, "As3": {"Vzz_1e21_V_per_m2": -3.4, "asymmetry": 0.03, "Vzz_axis": "at right angles to c", "isotope": "75As", "quadrupole_coupling_size_MHz": 25.6, "highest_NQR_line_MHz": 12.8}}}, "structure": {"cell": {"a": 4.479, "c": 9.974}, "sites": [["Sr", "2g", 0, 0.5, 0.252], ["Pd", "1a", 0, 0, 0], ["Pd", "2g", 0, 0.5, 0.6204], ["Pt", "1b", 0.5, 0.5, 0], ["As", "1c", 0.5, 0.5, 0.5], ["As", "1d", 0, 0, 0.5], ["As", "2g", 0, 0.5, 0.8725]], "relaxed_in": "r²SCAN", "starting_structure": "a calculated one from the Alexandria database"}, "ground_state": {"method": "r²SCAN", "program": "dft", "energy_above_hull_meV_per_atom": 60, "magnetic_order": "none"}, "notes_on_the_results": {"notes": ["In 10²¹ V/m², Vzz comes out as +1.86 (asymmetry 0.00) at Pd1, −0.36 (asymmetry 0.42) at Pd2 and +1.95 (asymmetry 0.00) at Pt. That isn't given as a value, since it's what is left of large parts that cancel, on which our codes have disagreed.", "By Löwdin's projections, As1's p orbital along the axis of Vzz holds 1.32 electrons, and the two across it 1.11 each on average; As2's p orbital along the axis of Vzz holds 1.31 electrons, and the two across it 1.10 each on average; As3's p orbital along the axis of Vzz holds 1.25 electrons, and the two across it 1.19 each on average. These counts move charge from anions to cations, so they compare only between sites with like neighbours, and to about 0.03 electron. In our tests such counts followed large changes of a gradient, but not always those of about 10%.", "At Sr, a coarser mesh of k-points may change the gradient by up to a quarter, or by 0.04 × 10²¹ V/m² where it is small."]}, "run_times": {"this_property": ["r²SCAN single point with electric field gradients, 2 runs (10 atoms): 17 s (968 k-points) and 35 s (1,960 k-points) on 16 vCPUs (AMD EPYC).", "r²SCAN single point (10 atoms, 432 k-points): 42 s on 4 vCPUs (AMD EPYC).", "Together these used 17 vCPU-minutes."]}}